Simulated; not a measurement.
{"formula": "Na2AgBr3", "space_group": "Immm", "property": "band gap", "method": {"name": "HSE06, without phonons or spin–orbit coupling, but for the values that name the coupling", "program": "dft", "known_error": "In our tests on 80 compounds of Cu or Ag, HSE06 missed the measured gap by 0.35 eV on average, and was usually too narrow."}, "notes": ["HSE06's band edges were sought on its k-mesh, at points where the ground state's bands lie at or near their edges, and where its own levels pointed to a narrower gap. So a place that symmetry doesn't fix is usually taken from those bands, and is only rough.", "Coordinates of k are in the reciprocal axes of the conventional cell."], "values": {"band_gap_eV": 3.53, "gap_type": "indirect", "valence_top_at": "near k = (0.21, 0.5, 0.49)", "conduction_bottom_at": "Γ", "least_direct_gap_eV": 4.07, "least_direct_gap_at": "Γ", "band_gap_with_spin_orbit_eV": 3.52}, "structure": {"cell": {"a": 4.144, "b": 5.838, "c": 12.333}, "sites": [["Na", "4i", 0, 0, 0.3339], ["Ag", "2a", 0, 0, 0], ["Br", "2d", 0.5, 0, 0.5], ["Br", "4j", 0.5, 0, 0.1632]], "relaxed_in": "r²SCAN+rVV10", "starting_structure": "a calculated one from the Alexandria database"}, "ground_state": {"method": "r²SCAN+rVV10", "program": "dft", "energy_above_hull_meV_per_atom": 10, "band_gap_eV": 2.75, "magnetic_order": "none"}, "notes_on_the_results": {"notes": ["The gap with spin–orbit coupling is HSE06's, less the 0.01 eV that the coupling takes from the gap in r²SCAN on this structure."]}, "run_times": {"this_property": ["HSE06 single point with band energies (6 atoms, 72 k-points, bands at 4 k-points): 10 s on 16 vCPUs (Intel Xeon).", "r²SCAN single point, 2 runs (6 atoms): 6 s (64 k-points) and 13 s (243 k-points) on 4 vCPUs (Intel Xeon).", "r²SCAN single point with band energies, 3 runs (6 atoms, 64 k-points): from 7 s (bands at 17 k-points) to 13 s (bands at 92 k-points) on 4 vCPUs (Intel Xeon), summing to 31 s.", "r²SCAN+SOC single point with band energies (6 atoms, 64 k-points, with a search for the band edges over many further k-points): 11 s on 16 vCPUs (Intel Xeon).", "Together these used 8.9 vCPU-minutes.", "Of these, the runs added for a study of the band edges with spin–orbit coupling (methods run: r²SCAN, r²SCAN+SOC) used 6.3 vCPU-minutes.", "A calculation may also rest on runs that weren't added for it."]}}